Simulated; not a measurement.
{"formula": "ScInTe3", "space_group": "Cmc2_1", "property": "piezoelectric response", "method": {"name": "r²SCAN+rVV10, from the Berry phases and stresses of strained cells, the Born charges and the vibrations at Γ, at 0 K, with the response to a field in r²SCAN", "program": "dft", "known_error": "In our tests of r²SCAN on three crystals like wurtzite, d₃₃ was 2 to 20% from the measured one, and a soft crystal's coefficients, or those whose electrons' and atoms' parts largely cancel, can be much further off."}, "notes": ["The coefficients are the independent ones of one domain, in Voigt's notation, with x along a and y in the plane of a and b. e is for a held strain, and d for a free crystal.", "The values leave out spin–orbit coupling.", "The remaining notes are on the crystal's structure and ground state.", "Without spin–orbit coupling, a narrow gap in r²SCAN+rVV10 of a compound of Sb, Te, Hg or Tl can be too wide as well as too narrow.", "With spin–orbit coupling a gap in r²SCAN+rVV10 is usually too narrow, so it needn't be nearer the real one than the gap without."], "caution": "Some of these results are doubtful; see the notes after them.", "values": {"largest_longitudinal_e_C_per_m2": 0.27, "largest_longitudinal_d_pC_per_N": 4.6, "largest_shear_d_pC_per_N": 8.5, "size_of_hydrostatic_d_pC_per_N": 5.4, "largest_longitudinal_g_mV_m_per_N": 30.8, "largest_thickness_coupling_k2_percent": 0.7, "largest_shear_thickness_coupling_k2_percent": 0.6, "largest_clamped_film_e31f_C_per_m2": 0.26, "largest_harvesting_figure_GPa": 0.4, "e_C_per_m2": {"e15": 0.13, "e24": 0.04, "e31": 0.31, "e32": 0.06, "e33": 0.19}, "d_pC_per_N": {"d15": 6.5, "d24": 8.5, "d31": 4.5, "d32": -0.5, "d33": 1.4}, "elastic_constants_GPa": {"C11": 63.4, "C12": 13.7, "C13": 19.9, "C22": 34.0, "C23": 9.2, "C33": 74.3, "C44": 5.2, "C55": 20.5, "C66": 14.0}}, "structure": {"cell": {"a": 4.281, "b": 21.829, "c": 7.065}, "sites": [["Sc", "4a", 0, 0.1675, 0], ["In", "4a", 0, 0.3808, 0.0805], ["Te", "4a", 0, 0.0582, 0.7543], ["Te", "4a", 0, 0.2683, 0.2817], ["Te", "4a", 0, 0.3965, 0.6951]], "relaxed_in": "r²SCAN+rVV10", "starting_structure": "a calculated one from the Alexandria database"}, "ground_state": {"method": "r²SCAN+rVV10", "program": "dft", "energy_above_hull_meV_per_atom": 14, "magnetic_order": "none"}, "notes_on_the_results": {"notes": ["The longitudinal e is largest in size along (x, y, z) = (0.71, 0.00, 0.71), at +0.27 C/m². Of that, −0.08 comes from the electrons with the atoms held, and +0.35 from the atoms' shifts, to which the vibration at 154 cm⁻¹ (52% Te and 48% In, by kinetic energy) gives +0.19.", "A plate's most nearly longitudinal thickness vibration has a coupling k² of up to 0.7%, with the plate's normal along (x, y, z) = (0.75, 0.00, 0.67). Along it, the static permittivity with the cell held is 17.8, and the stiffness against stretching is 64 GPa. A shear thickness vibration's k² is up to 0.6%, with the normal along a.", "In a film that its substrate holds in the plane, the transverse coefficient e₃₁,f, which is the charge on its faces for a stretch in the plane, is up to 0.26 C/m² in size, with the film's normal along c. The harvesting figure e₃₁,f²/ε is up to 0.4 GPa, with the normal along c, where the film's relative permittivity is 18.3.", "In size, the largest longitudinal d is 4.6 pC/N, along (x, y, z) = (0.79, 0.00, 0.62). The largest voltage coefficient g of a plate with electrodes on its faces, which is d over the free crystal's permittivity, both along its normal, is 30.8 mV m/N, along (x, y, z) = (0.00, 0.85, 0.53). The largest shear coefficient of any cut is 8.5 pC/N in size, with the field along b, and the shear in a plane that contains the field. The hydrostatic coefficient, which is the polarisation that an equal pressure on all sides gives, is 5.4 pC/N in size. For a field along the polar axis, in whichever sense gives the larger result, the least of the three principal strain coefficients is −0.5 pC/N. That is no further from zero than its error of 0.8 pC/N, so its sign isn't settled."]}, "run_times": {"this_property": ["r²SCAN+rVV10 finite-difference Γ-point phonons with their ground state (10 atoms, 60 k-points): 5.1 min on 16 vCPUs (AMD EPYC).", "r²SCAN DFPT permittivity and Born charges with their ground state (10 atoms, 60 k-points, 512-point k-mesh for the field's response in a reduced basis): 5.0 min on 16 vCPUs (AMD EPYC 7R43).", "r²SCAN+rVV10 single point with Berry-phase polarisation, 7 runs (10 atoms, 847 k-points): 2.2 to 3.4 min each on 16 vCPUs, summing to 18 min.", "Together these used 7.6 vCPU-hours."]}}